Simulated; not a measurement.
{"material": "Ti₃Au on diamond(110)", "family": "contacts to diamond", "design": {"semiconductor": "diamond", "face": "(110)", "contact": "Ti3Au", "termination": null}, "name": "Ti₃Au on diamond(110)", "semiconductor": "diamond", "semiconductor_face": "(110)", "contact": "Ti3Au", "contact_structure": "relaxed from COD 1510314", "contact_space_group": "Pm-3n", "spin": "none, so any magnetic order is left out", "terminating_element": null, "segregated_element": null, "method": "Periodic cells of alternating semiconductor and contact, each with two interfaces and its own orientation of the contact, which takes the strain. The learned potential PET-MAD chose each cell's endings and arrangement. Our DFT code then relaxed all but the semiconductor's middle in r²SCAN (PAW, 480 eV). A barrier joins r²SCAN's Fermi level to the bulk's HSE06 band edges through the electrostatic potential in that middle, with spin–orbit coupling in the valence edge. It and the interface energy are means of the cell's two interfaces. The interface energy is against the bulk semiconductor and the strained contact, whose strain energy is the learned potential's, at the chemical potentials given, which are in the middle of any range that is left free, and against the pure element for any added atoms. That with no reservoir has each cell at the potentials that favour it least, of those that the two crystals allow. A relaxation has settled once its forces are under 0.12 eV/Å and the next step promises under 0.03 eV, or once they are under 0.35 eV/Å and two steps have gained under 0.03 eV.", "check_against_measurements": {"summary": "This method failed its comparison with measurements on such contacts. Against published hole barriers of 38 contacts on bare or terminated diamond, it was 0.62 eV off (root mean square), and 0.31 eV too high on average. The difference between two contacts or terminations was 0.66 eV off, which ties with the 0.67 eV of predicting none. Compounds and interface energies are unchecked. That comparison came before terminated faces were made to keep their order, and a rerun of most of those cases was no better. The calculated gap is 5.30 eV, against a measured 5.47 (as quoted by Baumann and Nemanich, Journal of Applied Physics 83, 2072, 1998). So these values are this method's, and aren't known to be a real contact's.", "properties": {}}, "notes": ["with one cell, the barrier is that of the arrangement found, and another search could give a different one", "every interface is clean and at 0 K; the search lets the outer 3 to 4 Å of each crystal mix, which for a reactive metal can take up most or all of the contact, as that may be only 11 Å thick", "the search is short and can miss the lowest arrangement, and the barriers have no image lowering or band bending", "the k-mesh is shifted to leave out the zone's centre, so states at a band's very edge aren't sampled; a negative barrier means that the Fermi level lies in the band, and its size is rough", "VASP supplied the band edges' small steps from the k-mesh to the true extrema, and the spin–orbit shift"], "electron_barrier_eV": 4.41, "hole_barrier_eV": 0.89, "hse06_band_gap_eV": 5.3, "interface_energy_J_per_m2": 2.7, "interface_energy_with_no_reservoir_J_per_m2": 2.94, "values_are": "means over the cells", "cells_without_a_result": 0, "barrier_standard_error_eV": 0.14, "barrier_standard_error_is": "from the 0.14 eV by which such a contact's cells usually scatter", "chemical_potentials_against_the_elements_eV": {"C": 0.0, "Ti": -0.27, "Au": -0.8}, "cells": [{"contact_face": "(110)", "contact_strains_percent": [-0.9, -0.9], "area_angstrom2": 35.9, "formula": "C102Au6Ti22", "electron_barrier_eV": 4.41, "hole_barrier_eV": 0.89, "interface_energy_J_per_m2": 2.7, "rough_electron_barriers_at_the_semiconductors_upper_and_lower_faces_from_the_field_in_its_middle_eV": [4.29, 4.53], "k_mesh": [6, 4, 1], "largest_force_eV_per_angstrom": 0.307, "relaxation_settled": true, "thickest_mixed_layer_angstrom": 0.0, "contact_atoms": 28, "contact_atoms_over_3.6_angstrom_from_the_semiconductors": 16, "structure_from_the_learned_potential": {"lattice_angstrom": [[5.035, 0.0, 0.0], [0.0, 7.121, 0.0], [-2.198, -0.583, 29.02]], "species": ["Ti", "Ti", "Au", "Au", "Ti", "Ti", "Ti", "Ti", "C", "C", "C", "C", "C", "C", "C", "C", "C", "C", "C", "C", "C", "C", "C", "C", "C", "C", "C", "C", "C", "C", "C", "C", "C", "C", "C", "C", "C", "C", "C", "C", "C", "C", "C", "C", "C", "C", "C", "C", "C", "C", "C", "C", "C", "C", "C", "C", "C", "C", "C", "C", "C", "C", "C", "C", "C", "C", "C", "C", "C", "C", "C", "C", "C", "C", "C", "C", "C", "C", "C", "C", "C", "C", "C", "C", "C", "C", "C", "C", "C", "C", "C", "C", "C", "C", "C", "C", "C", "C", "C", "C", "C", "C", "C", "C", "C", "C", "C", "C", "C", "C", "Ti", "Ti", "Ti", "Ti", "Ti", "Ti", "Au", "Au", "Ti", "Ti", "Ti", "Ti", "Ti", "Ti", "Au", "Au", "Ti", "Ti", "Ti", "Ti"], "cartesian_positions_angstrom": [[2.524, 4.21, -11.006], [5.04, 2.373, -10.916], [5.04, 5.158, -10.186], [2.522, 1.489, -10.095], [2.519, 5.868, -8.816], [5.039, 0.743, -8.548], [1.273, 3.405, -8.467], [3.785, 3.408, -8.464], [3.778, 5.336, -6.974], [0.014, 6.19, -6.974], [1.283, 5.335, -6.976], [1.251, 1.801, -6.926], [3.806, 1.806, -6.916], [2.525, 2.63, -6.892], [2.53, 6.187, -6.855], [5.048, 2.662, -6.851], [0.012, -0.01, -5.701], [1.265, 0.879, -5.697], [3.797, 0.882, -5.686], [2.532, 0.014, -5.682], [3.779, 4.436, -5.671], [1.271, 4.437, -5.674], [2.526, 3.548, -5.653], [5.045, 3.574, -5.63], [5.041, 6.234, -4.417], [3.78, 5.353, -4.416], [1.264, 5.346, -4.413], [1.251, 1.765, -4.409], [2.517, 6.24, -4.405], [2.513, 2.658, -4.396], [3.783, 1.779, -4.404], [0.004, 2.668, -4.394], [0.0, 0.0, -3.147], [3.777, 4.451, -3.147], [0.0, 3.561, -3.147], [3.777, 0.89, -3.147], [2.518, 0.0, -3.147], [1.259, 4.451, -3.147], [2.518, 3.561, -3.147], [1.259, 0.89, -3.147], [1.259, 1.78, -1.888], [0.0, 6.231, -1.888], [1.259, 5.341, -1.888], [0.0, 2.67, -1.888], [3.777, 1.78, -1.888], [2.518, 6.231, -1.888], [3.777, 5.341, -1.888], [2.518, 2.67, -1.888], [2.518, 3.561, -0.629], [1.259, 0.89, -0.629], [2.518, 0.0, -0.629], [1.259, 4.451, -0.629], [0.0, 3.561, -0.629], [3.777, 0.89, -0.629], [0.0, 0.0, -0.629], [3.777, 4.451, -0.629], [3.777, 5.341, 0.629], [2.518, 2.67, 0.629], [3.777, 1.78, 0.629], [2.518, 6.231, 0.629], [1.259, 5.341, 0.629], [0.0, 2.67, 0.629], [1.259, 1.78, 0.629], [0.0, 6.231, 0.629], [0.0, 0.0, 1.888], [3.777, 4.451, 1.888], [0.0, 3.561, 1.888], [3.777, 0.89, 1.888], [2.518, 0.0, 1.888], [1.259, 4.451, 1.888], [2.518, 3.561, 1.888], [1.259, 0.89, 1.888], [1.259, 1.78, 3.147], [0.0, 6.231, 3.147], [1.259, 5.341, 3.147], [0.0, 2.67, 3.147], [3.777, 1.78, 3.147], [2.518, 6.231, 3.147], [3.777, 5.341, 3.147], [2.518, 2.67, 3.147], [1.251, 0.903, 4.401], [2.524, 3.555, 4.406], [-0.006, 0.011, 4.399], [3.778, 4.446, 4.402], [2.506, 0.006, 4.404], [1.256, 4.438, 4.407], [5.029, 3.552, 4.418], [3.768, 0.889, 4.414], [3.778, 5.343, 5.65], [0.003, 6.224, 5.64], [2.527, 6.225, 5.653], [1.256, 5.337, 5.663], [1.262, 1.784, 5.672], [2.527, 2.656, 5.676], [-0.002, 2.656, 5.693], [3.784, 1.77, 5.702], [1.278, 0.876, 6.856], [2.5, 3.564, 6.865], [0.037, 0.006, 6.904], [3.782, 4.434, 6.91], [2.524, 0.021, 6.913], [1.262, 4.406, 6.938], [5.025, 3.538, 6.967], [3.784, 0.889, 6.996], [3.817, 5.417, 8.112], [0.077, 6.188, 8.138], [2.539, 6.222, 8.136], [1.307, 5.304, 8.153], [4.803, 2.808, 8.346], [3.884, 1.64, 8.392], [1.039, 1.25, 8.857], [2.905, 3.635, 8.898], [3.902, 6.544, 9.914], [1.424, 6.113, 10.096], [0.353, 3.579, 10.359], [2.911, 1.878, 10.832], [2.851, 4.491, 11.675], [0.352, 0.992, 11.685], [2.835, 0.085, 12.653], [0.268, 5.376, 12.576], [1.591, 2.749, 13.478], [4.122, 2.742, 13.501], [2.837, 5.388, 14.386], [0.317, 0.086, 14.402], [2.84, 0.951, 15.33], [0.324, 4.538, 15.322], [2.84, 3.607, 16.189], [0.327, 1.847, 16.193], [1.578, 6.32, 17.16], [4.108, 6.323, 17.158]]}, "structure_relaxed_in_r2scan": {"lattice_angstrom": [[5.035, 0.0, 0.0], [0.0, 7.121, 0.0], [-2.191, -0.614, 28.933]], "species": ["Ti", "Ti", "Au", "Au", "Ti", "Ti", "Ti", "Ti", "C", "C", "C", "C", "C", "C", "C", "C", "C", "C", "C", "C", "C", "C", "C", "C", "C", "C", "C", "C", "C", "C", "C", "C", "C", "C", "C", "C", "C", "C", "C", "C", "C", "C", "C", "C", "C", "C", "C", "C", "C", "C", "C", "C", "C", "C", "C", "C", "C", "C", "C", "C", "C", "C", "C", "C", "C", "C", "C", "C", "C", "C", "C", "C", "C", "C", "C", "C", "C", "C", "C", "C", "C", "C", "C", "C", "C", "C", "C", "C", "C", "C", "C", "C", "C", "C", "C", "C", "C", "C", "C", "C", "C", "C", "C", "C", "C", "C", "C", "C", "C", "C", "Ti", "Ti", "Ti", "Ti", "Ti", "Ti", "Au", "Au", "Ti", "Ti", "Ti", "Ti", "Ti", "Ti", "Au", "Au", "Ti", "Ti", "Ti", "Ti"], "cartesian_positions_angstrom": [[2.518, 4.232, -10.966], [5.054, 2.381, -10.906], [5.042, 5.112, -10.16], [2.529, 1.551, -10.1], [2.536, 5.901, -8.82], [5.042, 0.712, -8.589], [1.264, 3.417, -8.413], [3.781, 3.414, -8.413], [3.774, 5.356, -6.955], [0.003, 6.237, -6.968], [1.268, 5.356, -6.96], [1.236, 1.795, -6.93], [3.807, 1.795, -6.931], [2.522, 2.609, -6.868], [2.519, 6.192, -6.847], [5.039, 2.674, -6.82], [0.003, -0.011, -5.683], [1.254, 0.872, -5.678], [3.788, 0.875, -5.677], [2.522, 0.016, -5.684], [3.779, 4.447, -5.677], [1.265, 4.442, -5.68], [2.524, 3.56, -5.658], [5.039, 3.584, -5.627], [5.036, 6.228, -4.409], [3.775, 5.347, -4.409], [1.258, 5.342, -4.414], [1.256, 1.779, -4.411], [2.514, 6.229, -4.403], [2.515, 2.667, -4.398], [3.775, 1.781, -4.41], [-0.002, 2.671, -4.391], [0.0, 0.0, -3.147], [3.777, 4.451, -3.147], [0.0, 3.561, -3.147], [3.777, 0.89, -3.147], [2.518, 0.0, -3.147], [1.259, 4.451, -3.147], [2.518, 3.561, -3.147], [1.259, 0.89, -3.147], [1.259, 1.78, -1.888], [0.0, 6.231, -1.888], [1.259, 5.341, -1.888], [0.0, 2.67, -1.888], [3.777, 1.78, -1.888], [2.518, 6.231, -1.888], [3.777, 5.341, -1.888], [2.518, 2.67, -1.888], [2.518, 3.561, -0.629], [1.259, 0.89, -0.629], [2.518, 0.0, -0.629], [1.259, 4.451, -0.629], [0.0, 3.561, -0.629], [3.777, 0.89, -0.629], [0.0, 0.0, -0.629], [3.777, 4.451, -0.629], [3.777, 5.341, 0.629], [2.518, 2.67, 0.629], [3.777, 1.78, 0.629], [2.518, 6.231, 0.629], [1.259, 5.341, 0.629], [0.0, 2.67, 0.629], [1.259, 1.78, 0.629], [0.0, 6.231, 0.629], [0.0, 0.0, 1.888], [3.777, 4.451, 1.888], [0.0, 3.561, 1.888], [3.777, 0.89, 1.888], [2.518, 0.0, 1.888], [1.259, 4.451, 1.888], [2.518, 3.561, 1.888], [1.259, 0.89, 1.888], [1.259, 1.78, 3.147], [0.0, 6.231, 3.147], [1.259, 5.341, 3.147], [0.0, 2.67, 3.147], [3.777, 1.78, 3.147], [2.518, 6.231, 3.147], [3.777, 5.341, 3.147], [2.518, 2.67, 3.147], [1.257, 0.897, 4.403], [2.521, 3.558, 4.401], [-0.002, 0.008, 4.404], [3.778, 4.445, 4.401], [2.515, 0.006, 4.404], [1.261, 4.45, 4.411], [5.037, 3.56, 4.412], [3.774, 0.893, 4.421], [3.772, 5.351, 5.642], [-0.006, 6.226, 5.649], [2.524, 6.229, 5.656], [1.25, 5.348, 5.662], [1.258, 1.785, 5.676], [2.52, 2.663, 5.672], [-0.007, 2.664, 5.684], [3.778, 1.778, 5.702], [1.27, 0.869, 6.866], [2.499, 3.574, 6.855], [0.024, -0.001, 6.908], [3.781, 4.457, 6.897], [2.513, 0.018, 6.921], [1.262, 4.411, 6.919], [5.021, 3.557, 6.945], [3.778, 0.88, 6.976], [3.816, 5.405, 8.12], [0.084, 6.197, 8.152], [2.531, 6.214, 8.145], [1.298, 5.296, 8.151], [4.801, 2.832, 8.313], [3.88, 1.676, 8.333], [0.979, 1.289, 8.855], [2.896, 3.617, 8.869], [3.897, 6.463, 9.923], [1.432, 6.1, 10.108], [0.357, 3.55, 10.362], [2.991, 1.866, 10.794], [2.847, 4.468, 11.686], [0.375, 0.934, 11.694], [2.86, 0.046, 12.617], [0.269, 5.338, 12.554], [1.61, 2.692, 13.462], [4.135, 2.717, 13.463], [2.844, 5.385, 14.406], [0.33, 0.026, 14.403], [2.855, 0.915, 15.306], [0.333, 4.493, 15.281], [2.85, 3.591, 16.141], [0.334, 1.799, 16.137], [1.59, 6.274, 17.154], [4.124, 6.268, 17.143]]}}], "notes_on_the_results": {"notes": ["the search could add or remove atoms at the chemical potentials given, as if from a reservoir, and the interface energy includes what that gained; had the two crystals been their only source, with pure elements left over, the same cells would give 2.94 J/m², or less if those elements reacted in turn"]}, "run_times": ["structure search with the learned potential PET-MAD, 2 runs (130 to 203 atoms): 755 to 1,097 s each on 16 vCPUs (AMD EPYC).", "r²SCAN relaxation in our DFT code (130 atoms): 260 s on 16 vCPUs (AMD EPYC).", "r²SCAN single point in our DFT code (130 atoms): 356 s on 16 vCPUs (AMD EPYC)."]}